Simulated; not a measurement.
{"formula": "Sc4Rh2Pt3", "space_group": "C2/m", "property": "Bader charges", "method": {"name": "r²SCAN, with Bader's analysis of the density", "program": "our DFT code", "known_error": "In our tests on over 100 crystals, our DFT code's and VASP's mean charges of an element differed by 0.01 e in the median, and by about 0.3 e at most, in perchlorates, where our DFT code's match a calculation with all the electrons."}, "notes": ["Sites are numbered by element in the order of the structure's list, and are given only where an element's atoms differ by 0.05 e or more.", "A Bader charge is not an oxidation state: in a salt it's usually smaller, and in an alloy it also counts how the atoms share the space.", "Our own script averages the atoms' charges, and gives any maximum of the density on a bond between two like atoms of a non-metal or metalloid to those atoms.", "Electrons between the atoms, as in an electride, count as an atom's unless the density has a maximum there.", "The values leave out spin–orbit coupling."], "structure": {"cell": {"a": 8.558, "b": 4.161, "c": 8.609, "beta": 97.83}, "sites": [["Sc", "4i", 0.0337, 0, 0.337], ["Sc", "4i", 0.3387, 0, 0.1143], ["Rh", "4i", 0.3198, 0, 0.7851], ["Pt", "2a", 0, 0, 0], ["Pt", "4i", 0.343, 0, 0.4307]], "relaxed_in": "r²SCAN", "starting_structure": "a calculated one from the Alexandria database"}, "values": {"mean_charges_e": {"Sc": 1.61, "Rh": -1.05, "Pt": -1.44}, "charges_of_unlike_sites_e": {"Pt1": -1.72, "Pt2": -1.31}, "mean_basin_volumes_Å3": {"Sc": 10.0, "Rh": 20.8, "Pt": 23.4}}, "ground_state": {"method": "r²SCAN", "program": "our DFT code", "energy_above_hull_meV_per_atom": 86, "magnetic_order": "none"}, "run_times": {"this_property": ["Our DFT code, r²SCAN single point with Bader charges (9 atoms, 588 k-points): 22 s on 16 vCPUs (Intel Xeon)."]}}